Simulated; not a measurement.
{"formula": "CsRb2K(TeO3)2", "space_group": "P321", "property": "elastic stiffness", "method": {"name": "r²SCAN, from the stresses under strains of about 1% with the atoms relaxed, at 0 K", "program": "dft", "known_error": "In our tests of r²SCAN on semiconductors and insulators without moments, the bulk modulus was typically 6% from the measured one (167 crystals), and the shear modulus 4%, mostly too high (57)."}, "notes": ["The constants are the independent ones, in Voigt's notation, with x along a and y in the plane of a and b.", "The first three moduli are a polycrystal's, as Hill's means of Reuss's and Voigt's bounds, and they give the sound speeds and the Debye temperature. The hydrostatic bulk modulus is a single crystal's, in the limit of zero pressure. The minimum conductivity is Cahill's estimate of what vibrations alone would carry in the same solid fully disordered, at high temperature, and isn't the crystal's.", "An elastically stable crystal can still have unstable vibrations.", "The values leave out spin–orbit coupling.", "The remaining notes are on the crystal's structure and ground state.", "The gap in r²SCAN is typically 20 to 30% too narrow, by our tests."], "values": {"bulk_modulus_GPa": 23.3, "shear_modulus_GPa": 10.0, "young_modulus_GPa": 26.3, "poisson_ratio": 0.31, "elastically_stable": true, "elastic_constants_GPa": {"C11": 43.3, "C12": 20.8, "C13": 13.9, "C33": 31.2, "C44": 8.9, "C14": 2.6}, "density_g_per_cm3": 4.06, "hydrostatic_bulk_modulus_GPa": 22.7, "bulk_modulus_bounds_GPa": [22.7, 23.9], "shear_modulus_bounds_GPa": [9.6, 10.4], "universal_anisotropy_index": 0.46, "bulk_over_shear_modulus": 2.33, "young_moduli_along_x_y_z_GPa": [29.9, 29.9, 25.2], "linear_compressibilities_along_x_y_z_per_TPa": [10.7, 10.7, 22.5], "longitudinal_sound_speed_km_per_s": 3.0, "transverse_sound_speed_km_per_s": 1.57, "mean_sound_speed_km_per_s": 1.76, "debye_temperature_K": 182, "minimum_lattice_thermal_conductivity_W_per_m_K": 0.42}, "structure": {"cell": {"a": 6.497, "c": 7.763}, "sites": [["Cs", "1a", 0, 0, 0], ["Rb", "2d", "1/3", "2/3", 0.3692], ["K", "1b", 0, 0, 0.5], ["Te", "2d", "1/3", "2/3", 0.822], ["O", "6g", 0.1361, 0.7566, 0.7131]], "relaxed_in": "r²SCAN", "starting_structure": "a calculated one from the Open Quantum Materials Database"}, "ground_state": {"method": "r²SCAN", "program": "dft", "energy_above_hull_meV_per_atom": 11, "magnetic_order": "none"}, "run_times": {"this_property": ["r²SCAN relaxation in a fixed cell for the elastic constants, 5 runs (12 atoms, 100 k-points): from 11 s (4 steps) to 48 s (5 steps) on 16 vCPUs, summing to 2.0 min."]}}